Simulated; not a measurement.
{"formula": "C16H14ClNO3S", "space_group": "P1", "property": "effective masses", "method": {"name": "r²SCAN+rVV10 without spin–orbit coupling or phonons, as the bare bands' conductivity masses, averaged over each edge's carriers at 300 K", "program": "The DFT code and BoltzTraP2 26.3.1"}, "notes": ["A carrier's mass is the harmonic mean over directions.", "The distance to the next band is the least at one k-point, among the states within 0.1 eV of the edge.", "A density-of-states mass gives the effective density of states at 300 K, and can lie under the conductivity mass where a band isn't parabolic.", "Values are capped at 50 mₑ. A heavier mass is only rough, and the interpolation's noise can make it far too light.", "Coordinates of k are in the reciprocal axes of the conventional cell.", "The remaining notes are on the crystal's structure and ground state.", "In a crystal of molecules, the gap in r²SCAN+rVV10 was typically 35 to 45% narrower than by G₀W₀ in our tests."], "structure": {"cell": {"a": 3.968, "b": 7.446, "c": 12.333, "alpha": 97.1, "beta": 92.77, "gamma": 99.51}, "sites": [["C", "1a", 0, 0, 0], ["C", "1a", 0.0004, 0.2861, 0.3963], ["C", "1a", 0.2026, 0.1301, 0.5183], ["C", "1a", 0.1903, 0.2931, 0.5891], ["C", "1a", 0.3136, 0.9825, 0.5606], ["C", "1a", 0.2925, 0.3115, 0.6997], ["C", "1a", 0.4068, 1.0029, 0.6715], ["C", "1a", 0.4012, 0.1646, 0.7417], ["C", "1a", 0.4786, 0.8108, 0.2659], ["C", "1a", 0.6651, 0.5428, 0.1838], ["C", "1a", 0.7179, 0.4328, 0.0876], ["C", "1a", 0.7465, 0.4921, 0.2855], ["C", "1a", 0.844, 0.2688, 0.0943], ["C", "1a", 0.9147, 0.5357, 0.9255], ["C", "1a", 0.8838, 0.3322, 0.2912], ["C", "1a", 0.9272, 0.2186, 0.1958], ["H", "1a", 0.0161, 0.9454, 0.9149], ["H", "1a", 0.0284, 0.4163, 0.8978], ["H", "1a", 0.0339, 0.096, 0.2027], ["H", "1a", 0.1097, 0.6392, 0.9737], ["H", "1a", 0.2542, 0.0235, 0.0429], ["H", "1a", 0.3234, 0.856, 0.5081], ["H", "1a", 0.2865, 0.4377, 0.7528], ["H", "1a", 0.2914, 0.7353, 0.3134], ["H", "1a", 0.3749, 0.9245, 0.238], ["H", "1a", 0.4827, 0.1753, 0.8277], ["H", "1a", 0.7161, 0.8659, 0.3163], ["H", "1a", 0.7041, 0.5764, 0.3599], ["H", "1a", 0.8114, 0.5913, 0.8559], ["H", "1a", 0.8232, 0.9032, 0.0393], ["O", "1a", 0.5382, 0.6967, 0.1695], ["O", "1a", 0.6309, 0.4847, 0.9896], ["O", "1a", 0.8765, 0.1688, 0.997], ["N", "1a", 0.0979, 0.1314, 0.4109], ["S", "1a", 0.0385, 0.4485, 0.5149], ["Cl", "1a", 0.5342, 0.8179, 0.7264]], "relaxed_in": "r²SCAN+rVV10", "starting_structure": "a measured one from the Crystallography Open Database"}, "values": {"electron_mass_mₑ": 7.2, "electron_masses_by_direction_mₑ": {"at 2° from a": 2.8, "along c": 18, "normal to the ac plane": "over 50"}, "electron_density_of_states_mass_mₑ": 7.4, "effective_density_of_conduction_states_at_300_K_per_cm3": 5e+20, "conduction_bottom_at": "zone-boundary point k = (0, 0.5, 0)", "distance_to_the_next_conduction_band_eV": 1.12, "hole_mass_mₑ": 19, "hole_masses_by_direction_mₑ": {"at 3° from a": 9.0, "at 18° from c": 24, "at 17° from the normal to the ac plane": "over 50"}, "hole_density_of_states_mass_mₑ": 11, "effective_density_of_valence_states_at_300_K_per_cm3": 9.4e+20, "valence_top_at": "zone-boundary point k = (0.5, 0, −0.5)", "distance_to_the_next_valence_band_eV": 0.29}, "ground_state": {"method": "r²SCAN+rVV10", "program": "dft", "energy_above_hull_meV_per_atom": 275, "magnetic_order": "none"}, "notes_on_the_results": {"notes": ["Electrons, whose edge lies at the zone-boundary point k = (0, 0.5, 0): 2.81 mₑ at 2° from a, 18.1 along c and 330 normal to the ac plane, with a harmonic mean of 7.24. Their density-of-states mass, with all bands and valleys, is 7.39 mₑ. At the edge's own wavevector, the next band lies 1.23 eV higher. Among the states within 0.1 eV of the edge, that vertical distance falls to about 1.12 eV.", "Holes, whose edge lies at the zone-boundary point k = (0.5, 0, −0.5): 9.01 mₑ at 3° from a, 24.4 at 18° from c and 260 at 17° from the normal to the ac plane, with a harmonic mean of 19.2. Their density-of-states mass, with all bands and valleys, is 11.2 mₑ. At the edge's own wavevector, the next band lies 0.37 eV lower. Among the states within 0.1 eV of the edge, that vertical distance falls to about 0.29 eV.", "The remaining notes are on the crystal's structure and ground state.", "Its volume ends 7% smaller than in the measured structure from which it began. The calculation leaves out thermal and zero-point expansion."], "on_the_method": {"known_error": "We have no test on crystals of molecules or on bands as narrow as its electrons' and holes', whose masses depend strongly on the functional, and whose real carriers often hop as small polarons."}}, "run_times": {"this_property": ["r²SCAN+rVV10 single point with band energies, 4 runs (36 atoms, 30 k-points): from 13 s (bands at 91 k-points) to 54 s (bands at 320 k-points) on 16 vCPUs, summing to 2.0 min.", "BoltzTraP2, band interpolation and Boltzmann transport (36 atoms, 3 bands, 282 irreducible k-points): 3 s on 4 vCPUs (AMD EPYC).", "Together these used 33 vCPU-minutes."]}}